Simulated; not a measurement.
{"formula": "SmNbO4", "space_group": "C2/c", "property": "the electronic and static permittivities, Born charges and optical vibrations at Γ", "method": {"name": "the dielectric response, starting from the crystal as relaxed in r²SCAN+D4", "program": "our DFT code", "run_in": "r²SCAN+D4", "as_run": ["Our DFT code calculated the response to a field by perturbation theory in r²SCAN, and the vibrations at Γ from displacements in r²SCAN+D4, for the relaxed crystal."], "by_quantity": ["birefringence: r²SCAN, of the electrons alone, at long wavelengths; in size", "electronic permittivity: r²SCAN", "refractive index: r²SCAN, of the electrons alone, at long wavelengths"], "in_general": "Perturbation theory gives the electronic permittivity and, except in most magnets, the Born charges. Where it can't take the ground state's functional, another stands in. Harmonic vibrations give the ions' part. Against measurements, r²SCAN's electronic permittivity was typically 5% off (HSE06's 2%), at worst 31% high or 66% low, and the top frequency 3%. Across 120 crystals, r²SCAN's static permittivity was typically 4% off below 20, and 21% above. Our DFT code gives the electrons' response and force constants. A repeat uses VASP. Our own scripts take slopes where runs give only forces or Berry phases, impose symmetry and sum rules, find the modes, and apply Gonze and Lee's formulas.", "caveats": ["Our PAW files hold the 4f electrons of Sm in the core, as those of a trivalent ion, so its 4f moments and levels are left out unless a method treats that shell by name."]}, "notes": ["Our DFT code calculated the response to a field by perturbation theory in r²SCAN, and the vibrations at Γ from displacements in r²SCAN+D4, for the relaxed crystal."], "values": {"electronic_permittivity": "4.47 (in r²SCAN)", "static_permittivity": 19.9, "refractive_index": "2.114 (in r²SCAN)", "birefringence": "0.109 (in r²SCAN)", "lowest_optical_vibration_at_Γ_in_cm⁻¹": 119, "highest_vibration_at_Γ_without_the_longitudinal_shift_in_cm⁻¹": 814, "highest_vibration_at_Γ_with_the_longitudinal_shift_in_cm⁻¹": 843}, "structure": {"cell": {"a": 7.185, "b": 11.165, "c": 5.14, "beta": 131.61}, "sites": [["Sm", "4e", 0, 0.1286, 0.25], ["Nb", "4e", 0, 0.6073, 0.25], ["O", "8f", 0.1557, 0.2912, 0.661], ["O", "8f", 0.2434, 0.4673, 0.1937]], "relaxed_in": "r²SCAN+D4", "starting_structure": "a calculated one from the Materials Project"}, "notes_on_the_results": {"notes": ["Electronic permittivity ε∞, with the ions held: 4.28 along b, and from 4.38 to 4.74 in the plane of a and c, with a mean of 4.47. Well below the gap and above the vibrations, the mean gives a refractive index of 2.114, and the birefringence is 0.109.", "Born charges in e, as means over directions: Sm +4.37, Nb +5.41 (principal values +4.76, +5.16 and +6.30), O1 −2.43 (principal values −4.12, −1.91 and −1.27), O2 −2.46 (principal values −3.78, −1.84 and −1.76).", "Static permittivity, with the ions free and the cell held: 12.7 along b, and from 14.7 to 32.3 in the plane of a and c, with a mean of 19.9. Of the 15.4 that the ions add to the mean, 7.16 comes from the vibration at 128 cm⁻¹ (kinetic energy 85% O and 11% Nb), 1.61 from that at 237 cm⁻¹ (90% O) and 1.52 from that at 171 cm⁻¹ (87% O and 13% Sm). The polar vibrations' mean frequency, weighted by what each adds and taken over inverse squares, is 164 cm⁻¹.", "Optical vibrations at Γ, without the longitudinal shift, run from 119 to 814 cm⁻¹, and number 33. The lowest one's kinetic energy is 49% Nb, 33% Sm and 19% O, and the highest one's 96% O. With the field that a long polar wave brings, the highest frequency in any direction is 843 cm⁻¹, and that vibration's kinetic energy is 81% O and 18% Nb."]}, "run_times": {"this_calculation": ["Our DFT code, r²SCAN+D4 finite-difference Γ-point phonons with their ground state (12 atoms, 60 k-points): 56 s on 16 vCPUs (AMD EPYC).", "Our DFT code, r²SCAN DFPT permittivity and Born charges with their ground state (12 atoms, 60 k-points, 72-point k-mesh for the field's response in a reduced basis): 44 s on 16 vCPUs (AMD EPYC).", "Together these used 27 vCPU-minutes."]}}